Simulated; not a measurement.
{"formula": "Ca3TeO6", "space_group": "P2_1/c", "property": "point defect", "of": {"defect": "F on O's site", "site": ["O", "4e", 0.26, 0.7258, 0.43]}, "method": {"name": "r²SCAN supercell at one k-point, searched from several starting structures in PBEsol, corrected for its size, and set against HSE06's band edges", "program": "VASP 6.6.1, with our DFT code for the band edges and the permittivity, and pydefect 0.10.1 for the correction", "known_error": "Twenty donors' levels were 0.15 eV from measured ones on average, but the seven deeper than 0.1 eV were 0.4 off and the worst 1.4; formation energies were 0.5 eV off for Schottky and Frenkel pairs, nearly all in halides, and a like calculation of neutral oxygen vacancies was 0.8 eV off."}, "notes": ["Only the nearest neighbours are listed, so longer bonds may be left out.", "The remaining notes are on the crystal's structure and ground state.", "The gap in r²SCAN is typically 20 to 30% too narrow, by our tests."], "caution": "Some of these results are doubtful; see the notes after them.", "structure": {"cell": {"a": 5.566, "b": 5.812, "c": 9.742, "beta": 124.55}, "sites": [["Ca", "2a", 0, 0, 0], ["Ca", "4e", 0.2288, 0.0549, 0.745], ["Te", "2d", 0.5, 0, 0.5], ["O", "4e", 0.1689, 0.1784, 0.4505], ["O", "4e", 0.26, 0.7258, 0.43], ["O", "4e", 0.3885, 0.0542, 0.2752]], "relaxed_in": "r²SCAN", "starting_structure": "a calculated one from the Materials Project"}, "values": {"stable_charges": null, "transition_levels": null, "formation_energy_with_fermi_level_at_valence_band_top_eV": null, "formation_energy_with_fermi_level_in_mid_gap_eV": null}, "ground_state": {"method": "r²SCAN", "program": "our DFT code", "energy_above_hull_meV_per_atom": 0, "magnetic_order": "none"}, "notes_on_the_results": {"notes": ["Charges from +1 to −1 were calculated, in a supercell of 80 atoms whose images lie 11.1 Å apart. There, at one mean-value k-point, away from Γ, VASP relaxed 13 defect structures with PBEsol, and then, with r²SCAN, the best at each charge that the defect held. A relaxation stops, often at its first step in the second functional, once it is predicted to gain under 4 meV more in the first or 8 meV in the second, and that gain is counted. One that runs out of steps may have up to 50 meV left. The size correction (after Kumagai and Oba) uses a static permittivity of 11.5 to 17.8 by axis. Of three sites it is on the one that is lowest at a charge of +1, by 0.04 and 0.14 eV in PBEsol. Its other charges were started only there, and on another site its levels may differ.", "The band edges are HSE06's, by our DFT code, 5.5 eV apart. Aligned by the mean electrostatic potential, HSE06's valence-band top lies 0.82 eV below r²SCAN's, and its conduction-band bottom 0.32 eV above r²SCAN's, whose gap is 4.31 eV with the supercell's settings. These values leave out spin–orbit coupling, which hardly changes the ground state's gap. Unless it is said below, a deep level stays put while those edges move, so its depth changes by that edge's shift.", "The defect's levels aren't settled, since at a charge of −1 a run didn't finish or didn't settle.", "The study goes on without counting those runs of the defect, so none of the numbers below is settled. As the Fermi level rises through the gap, the defect's charge goes from +1 to −1. (+1/−1) lies 3.76 eV above the valence-band top and 1.69 eV below the conduction-band bottom. It takes more than one electron at once, but there the charge 0 lies 0.02 eV higher, so near that a negative U isn't shown. A missing state could only deepen the donor level.", "At a charge of +1, it has 1 Te at 2.17 Å and 3 Ca at 2.37 to 2.70 Å, where O had 1 Te at 1.94 Å and 3 Ca at 2.32 to 2.58 Å. At a charge of −1, it has 3 Ca at 2.14 to 2.42 Å and 1 Te at 2.61 Å, where O had 1 Te at 1.94 Å and 3 Ca at 2.32 to 2.58 Å, and lies 0.6 Å off the site.", "Formation energy, not settled: 0.90 eV with the Fermi level in mid-gap (−1.82 eV at the valence-band top and 0.24 eV at the conduction-band bottom), under the conditions of growth that favour the defect most, with chemical potentials, counted from the elements at 0 K, of −3.95 eV for F and −1.95 eV for O, in equilibrium with elemental Te and solid CaF₂ from the Materials Project. Where the energy is below zero, the defect would form until it had moved the Fermi level.", "At a charge of −1 the defect can capture a hole from the valence-band top, which frees 3.74 eV. Its luminescence isn't settled, since its levels aren't, so these numbers are only for information. The atoms then move, by 2.5 amu^½ Å in mass-weighted distance, and give 1.33 eV to phonons, so the emission peaks at 2.40 eV. Of that relaxation, 0.40 eV is the correction for the cell's size, mostly for the ions' polarisation beyond it. The motion and its forces are only those within the cell. By the forces that set off that motion, the phonons' mean energy is 63 meV, and so the Huang–Rhys factor is 21. That makes the band 0.68 eV wide at half its height in the cold, and 0.75 eV at 300 K. The two states' parabolas cross 1.1 eV up, which is the classical barrier to capture without light. Any error in HSE06's gap passes into these energies. This capture is at the level (0/−1), 3.74 eV above the valence-band top and 1.72 eV below the conduction-band bottom. That isn't among the levels above, since the state at a charge of 0 misses being stable by 0.02 eV where it comes nearest. In that state, with one unpaired electron and 90% of the atoms' spin on one Te and four O, it has 3 Ca at 2.20 to 2.52 Å and 1 Te at 2.48 Å, where O had 1 Te at 1.94 Å and 3 Ca at 2.32 to 2.58 Å, and lies 0.4 Å off the site.", "At a charge of −1 at least one starting structure didn't settle, or rearranged the whole cell, and is left out.", "Another form of this crystal is 2 meV per atom lower, so this one may be unstable to a distortion that this supercell can't hold."]}, "run_times": {"this_property": ["Our DFT code, r²SCAN single point (20 atoms, 36 k-points): 16 s on 4 vCPUs (AMD EPYC).", "Our DFT code, HSE06 single point with band energies (20 atoms, 24 k-points, bands at 5 k-points): 96 s on 16 vCPUs (AMD EPYC).", "Our DFT code, r²SCAN single point with band energies (20 atoms, 72 k-points, bands at 4 k-points): 18 s on 4 vCPUs (AMD EPYC).", "Our DFT code, r²SCAN DFPT Γ-point phonons, permittivity and Born charges with their ground state (20 atoms, 36 k-points, further k-points of its own for the field's response): 42 s on 16 vCPUs (AMD EPYC).", "pydefect, finite-size charge corrections, 12 runs: 2 to 3 s each on 4 vCPUs (AMD EPYC), summing to 32 s.", "Its runs, timed or not, include those on the perfect crystal, and any on an element, but not those behind its hull of competing phases."]}}